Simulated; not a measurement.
{"formula": "CaMoO4", "space_group": "I4_1/a", "property": "the electronic and static permittivities, Born charges and optical vibrations at Γ", "method": {"name": "the dielectric response, starting from the crystal as relaxed in r²SCAN0", "program": "our DFT code", "run_in": "r²SCAN0", "as_run": ["Our DFT code calculated the response to a field and the vibrations at Γ by perturbation theory in r²SCAN0, for the relaxed crystal. The force constants come from a coarser k-mesh than usual, and are corrected by the change that r²SCAN shows between the two."], "by_quantity": ["birefringence: r²SCAN0, of the electrons alone, at long wavelengths; in size", "refractive index: r²SCAN0, of the electrons alone, at long wavelengths"], "in_general": "Perturbation theory gives the electronic permittivity and, except in most magnets, the Born charges. Where it can't take the ground state's functional, another stands in. Harmonic vibrations give the ions' part. Against measurements, r²SCAN's electronic permittivity was typically 5% off (HSE06's 2%), at worst 31% high or 66% low, and the top frequency 3%. Across 120 crystals, r²SCAN's static permittivity was typically 4% off below 20, and 21% above. Our DFT code gives the electrons' response and force constants. A repeat uses VASP. Our own scripts take slopes where runs give only forces or Berry phases, impose symmetry and sum rules, find the modes, and apply Gonze and Lee's formulas."}, "notes": ["Our DFT code calculated the response to a field and the vibrations at Γ by perturbation theory in r²SCAN0, for the relaxed crystal. The force constants come from a coarser k-mesh than usual, and are corrected by the change that r²SCAN shows between the two."], "values": {"electronic_permittivity": 3.43, "static_permittivity": 10.3, "refractive_index": 1.853, "birefringence": 0.001, "lowest_optical_vibration_at_Γ_in_cm⁻¹": 117, "highest_vibration_at_Γ_without_the_longitudinal_shift_in_cm⁻¹": 945, "highest_vibration_at_Γ_with_the_longitudinal_shift_in_cm⁻¹": 962}, "structure": {"origin_choice": 2, "cell": {"a": 5.203, "c": 11.332}, "sites": [["Ca", "4a", 0, 0.25, 0.125], ["Mo", "4b", 0, 0.25, 0.625], ["O", "16f", 0.1494, 0.0089, 0.7093]], "relaxed_in": "r²SCAN0", "starting_structure": "a measured one from the Crystallography Open Database"}, "notes_on_the_results": {"notes": ["Electronic permittivity ε∞, with the ions held: 3.43 in the plane of a and b and 3.43 along c, with a mean of 3.43. Well below the gap and above the vibrations, the mean gives a refractive index of 1.853, and the birefringence is 0.001, with the lower index for a field along c.", "Born charges in e, as means over directions: Ca +2.81, Mo +4.78, O −1.90 (principal values −3.40, −1.22 and −1.07).", "Static permittivity, with the ions free and the cell held: 10.9 in the plane of a and b and 8.96 along c, with a mean of 10.3. Of the 6.82 that the ions add to the mean, 2.82 comes from the vibration at 210 cm⁻¹ (kinetic energy 77% Ca and 14% Mo), 0.98 from that at 259 cm⁻¹ (83% O) and 0.93 from that at 157 cm⁻¹ (96% O). The polar vibrations' mean frequency, weighted by what each adds and taken over inverse squares, is 226 cm⁻¹.", "Optical vibrations at Γ, without the longitudinal shift, run from 117 to 945 cm⁻¹, and number 33. The lowest one's kinetic energy is 72% Mo and 24% O, and the highest one's 100% O. With the field that a long polar wave brings, the highest frequency in any direction is 962 cm⁻¹, and that vibration's kinetic energy is 78% O and 21% Mo."]}, "run_times": {"this_calculation": ["Our DFT code, r²SCAN0 DFPT Γ-point phonons with their ground state (12 atoms, 32 k-points): 6.5 min on 16 vCPUs (Intel Xeon).", "Our DFT code, r²SCAN DFPT Γ-point phonons with their ground state, 2 runs (12 atoms): 41 s (32 k-points) and 68 s (75 k-points) on 16 vCPUs (Intel Xeon).", "Our DFT code, r²SCAN0 single point (12 atoms, 16 k-points): 29 s on 16 vCPUs (Intel Xeon).", "Our DFT code, r²SCAN0 DFPT permittivity and Born charges with their ground state (12 atoms, 16 k-points): 3.9 min on 16 vCPUs (Intel Xeon).", "Together these used 3.4 vCPU-hours."]}}